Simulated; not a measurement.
{"material": "amorphous Hf₂Nb₂O₉ on Si₃Ge", "family": "amorphous insulators on silicon, germanium and other cubic channels", "design": {"channel": "Si3Ge", "host": "Hf", "guest": "Nb", "share": 0.5, "nitrogen": 0}, "what": "one periodic stack of amorphous Hf₂Nb₂O₉ and Si₃Ge(001), with two interfaces", "formula": "Hf18Nb18Ge24O97Si64", "method": "A stack is periodic, with two abrupt interfaces on Si₃Ge(001), and has no native oxide, interlayer, hydrogen or fixed charge. The insulator has just enough extra anions to take the electrons of the faces' cut bonds. The channel is an unstrained, ordered cell of eight atoms, and not a random alloy. The insulator was melted and quenched between the faces by the learned potential PET-MAD, with every mass set to 25 u, under restraints that keep the channel whole, its back bonds free of anions, the anions apart and the film unpolarised. Then r²SCAN relaxed it for up to about eight steps at one k-point, with the channel's inner planes held, and lined up the two sides by the potentials at their atoms. The insulator's edges are medians over 6 cells of the glass alone, which PET-MAD quenched and r²SCAN relaxed. They are from PBE0 with 1/ε∞ of exact exchange, in one snapshot of PET-MAD's zero-point and 300 K vibrations. The channel's edges are HSE06's at r²SCAN's lattice, with the valence edge raised as spin–orbit coupling raises r²SCAN's. The code is our DFT code, but for the channel's lattice and spin–orbit shift and the glass's ε∞, which are VASP's.", "check_against_measurements": {"summary": "This method failed its check, against internal photoemission from one group on 12 channels and photoemission from seven groups on silicon. Between channels, a change in the insulator's conduction edge over the channel's valence edge was 0.68 eV off (root mean square), where 0.5 was allowed and predicting no change gives 0.70. A change of insulator was 0.69 eV off for electrons, against 0.64, and 0.87 for holes, against 0.92. Without silica, both were about twice as far off as predicting no change. Against internal photoemission, the conduction edges of insulators other than silica lay 0.5 eV too low on silicon, on average, and 0.5 eV too high on germanium. Barriers for holes were 0.7 eV too high on average, and Al₂O₃'s and HfO₂'s on silicon 0.9 to 2.3 eV too high. Nine of the alloy channels weren't compared, SiGe among them. The channel's gap, which the barrier for electrons subtracts, is unchecked, as are the density, the permittivity and the bonds.", "properties": {}}, "caveats": ["The potential feels no long-range field, and it sets where the ions near the interface end up, and so the interface's dipole. Melting eight pairs again in r²SCAN moved their mean barriers by up to 0.7 eV, and the standard errors leave that out.", "A stack has a gap if r²SCAN gives it over 0.3 eV at its one k-point. The others are averaged in, and the mean is unsound if they are the majority.", "By our own rule, a cell is partly crystallised if its cations' strongest Bragg peak is over half a perfect crystal's. Glassy ones have 0.15 to 0.4 of it, and some lie between.", "The hybrid's gaps of these glasses can miss those of real films by about 2 eV either way. Silica's is 9.9 eV against a measured 8.9 (Afanas'ev and Stesmans, 2000)."], "against_photoemission": "This very pair wasn't compared. In the check's Al₂Hf₂O₇ on Si, the insulator's conduction edge over the channel's valence edge is 0.76 eV below one group's measured value, and the barrier for holes is 1.77 eV above one group's measured value. In the check's HfO₂ on Si, the insulator's conduction edge over the channel's valence edge is 0.65 eV below the median of 3 series of measurements (whose values span 0.1 eV), and the barrier for holes is 1.12 eV above the median of 6 series of measurements (whose values span 0.6 eV). In the check's Hf₀.₇Si₀.₃O₂ on Si, the insulator's conduction edge over the channel's valence edge is 0.37 eV below the median of 2 series of measurements (whose values span 0.5 eV), and the barrier for holes is 1.20 eV above the median of 2 series of measurements (whose values span 0.6 eV). In the check's Hf₀.₉Si₀.₁O₂ on Si, the insulator's conduction edge over the channel's valence edge is 0.25 eV below one group's measured value, and the barrier for holes is 0.63 eV above one group's measured value. This design may miss by another amount.", "this_stack": {"electron_barrier_ev": 1.025, "hole_barrier_ev": 3.547, "r2scan_gap_at_one_k_point_ev": 0.95}, "mean_of_all_stacks": {"electron_barrier_ev": 0.735, "hole_barrier_ev": 3.835, "percent_with_a_gap": 60.0}, "partly_crystallised": false, "strongest_bragg_peak_of_the_cations": 0.215, "mean_atom_of_the_channel_faces": {"bonds_to_insulator_anions": 2.0, "bonds_to_insulator_cations": 0.0, "bonds_along_the_face": 0.0, "share_with_under_four_bonds": 0.0}, "largest_force_left_ev_angstrom": 0.152, "quench_ps": 13.8, "structure_from_learned_potential": {"lattice_angstrom": [[10.99, 0.0, 0.0], [0.0, 10.99, 0.0], [0.0, 0.0, 32.325]], "sites_fractional": [["Si", 0.9646, 0.9617, 0.4258], ["Si", 0.2672, 0.2492, 0.4281], ["Si", 0.0159, 0.5194, 0.4252], ["Si", 0.2154, 0.7317, 0.4275], ["Si", 0.5194, 0.0283, 0.425], ["Si", 0.7315, 0.2265, 0.4282], ["Si", 0.4624, 0.4691, 0.4286], ["Si", 0.7629, 0.7533, 0.4287], ["Ge", 0.1184, 0.3614, 0.3873], ["Si", 0.3772, 0.1254, 0.3812], ["Ge", 0.1135, 0.8674, 0.3823], ["Si", 0.3675, 0.6237, 0.3874], ["Ge", 0.6175, 0.3702, 0.3867], ["Si", 0.8699, 0.1177, 0.3851], ["Ge", 0.6184, 0.8658, 0.3874], ["Si", 0.8725, 0.6232, 0.3831], ["Si", 0.9943, 0.243, 0.3419], ["Ge", 0.2466, 0.9969, 0.341], ["Si", 0.9941, 0.744, 0.3387], ["Ge", 0.2461, 0.4956, 0.3423], ["Si", 0.4994, 0.2499, 0.3395], ["Ge", 0.7442, 0.9949, 0.3412], ["Si", 0.4933, 0.7448, 0.3427], ["Ge", 0.7455, 0.4963, 0.3417], ["Si", 0.1236, 0.1264, 0.2975], ["Si", 0.3764, 0.3736, 0.2975], ["Si", 0.1236, 0.6264, 0.2975], ["Si", 0.3764, 0.8736, 0.2975], ["Si", 0.6236, 0.1264, 0.2975], ["Si", 0.8764, 0.3736, 0.2975], ["Si", 0.6236, 0.6264, 0.2975], ["Si", 0.8764, 0.8736, 0.2975], ["Si", 0.9986, 0.0014, 0.2559], ["Si", 0.2514, 0.2486, 0.2559], ["Si", 0.9986, 0.5014, 0.2559], ["Si", 0.2514, 0.7486, 0.2559], ["Si", 0.4986, 0.0014, 0.2559], ["Si", 0.7514, 0.2486, 0.2559], ["Si", 0.4986, 0.5014, 0.2559], ["Si", 0.7514, 0.7486, 0.2559], ["Ge", 0.1236, 0.3736, 0.2134], ["Si", 0.3764, 0.1264, 0.2134], ["Ge", 0.1236, 0.8736, 0.2134], ["Si", 0.3764, 0.6264, 0.2134], ["Ge", 0.6236, 0.3736, 0.2134], ["Si", 0.8764, 0.1264, 0.2134], ["Ge", 0.6236, 0.8736, 0.2134], ["Si", 0.8764, 0.6264, 0.2134], ["Si", 0.9986, 0.2486, 0.17], ["Ge", 0.2514, 0.0014, 0.17], ["Si", 0.9986, 0.7486, 0.17], ["Ge", 0.2514, 0.5014, 0.17], ["Si", 0.4986, 0.2486, 0.17], ["Ge", 0.7514, 0.0014, 0.17], ["Si", 0.4986, 0.7486, 0.17], ["Ge", 0.7514, 0.5014, 0.17], ["Si", 0.1236, 0.1264, 0.1275], ["Si", 0.3764, 0.3736, 0.1275], ["Si", 0.1236, 0.6264, 0.1275], ["Si", 0.3764, 0.8736, 0.1275], ["Si", 0.6236, 0.1264, 0.1275], ["Si", 0.8764, 0.3736, 0.1275], ["Si", 0.6236, 0.6264, 0.1275], ["Si", 0.8764, 0.8736, 0.1275], ["Si", 0.9926, 0.009, 0.0861], ["Si", 0.249, 0.2534, 0.0835], ["Si", 0.001, 0.5024, 0.0838], ["Si", 0.2462, 0.7538, 0.086], ["Si", 0.4929, 0.0086, 0.0846], ["Si", 0.7495, 0.2508, 0.0849], ["Si", 0.4958, 0.5038, 0.0875], ["Si", 0.7516, 0.7501, 0.0872], ["Ge", 0.1272, 0.3833, 0.0377], ["Si", 0.3749, 0.1357, 0.0388], ["Ge", 0.1122, 0.8766, 0.0454], ["Si", 0.3787, 0.6349, 0.0462], ["Ge", 0.6144, 0.3735, 0.0454], ["Si", 0.8807, 0.14, 0.0406], ["Ge", 0.6248, 0.8793, 0.0472], ["Si", 0.8782, 0.633, 0.0435], ["Si", 0.0242, 0.2392, 0.9946], ["Ge", 0.2224, 0.0154, 0.0004], ["Si", 0.9701, 0.7799, 0.0003], ["Ge", 0.2781, 0.5119, 0.9948], ["Si", 0.4772, 0.2857, 0.9968], ["Ge", 0.7608, 0.9918, 0.0026], ["Si", 0.5247, 0.7347, 0.0064], ["Ge", 0.7313, 0.5173, 0.0051], ["O", 0.2386, 0.658, 0.7909], ["O", 0.7572, 0.4613, 0.5262], ["O", 0.2424, 0.4178, 0.5739], ["O", 0.8318, 0.9485, 0.8505], ["O", 0.768, 0.2874, 0.8131], ["O", 0.2354, 0.7986, 0.4711], ["O", 0.9607, 0.3804, 0.5669], ["O", 0.559, 0.9622, 0.7917], ["O", 0.2045, 0.4023, 0.9105], ["O", 0.2706, 0.6084, 0.9473], ["Hf", 0.9684, 0.4101, 0.6961], ["O", 0.8226, 0.3241, 0.6588], ["O", 0.0578, 0.0696, 0.8083], ["O", 0.3576, 0.3651, 0.4388], ["Hf", 0.6307, 0.571, 0.8554], ["O", 0.0747, 0.6271, 0.5594], ["Nb", 0.4058, 0.1236, 0.5121], ["O", 0.0486, 0.822, 0.7989], ["Nb", 0.1024, 0.1657, 0.7616], ["O", 0.5923, 0.959, 0.6373], ["O", 0.9601, 0.3467, 0.8668], ["O", 0.6897, 0.0255, 0.9554], ["Hf", 0.1887, 0.87, 0.7103], ["O", 0.2752, 0.577, 0.5085], ["O", 0.2651, 0.1533, 0.7527], ["Hf", 0.1838, 0.7379, 0.5282], ["O", 0.6405, 0.0905, 0.8517], ["Hf", 0.1812, 0.774, 0.9231], ["O", 0.547, 0.2723, 0.8833], ["O", 0.9634, 0.475, 0.4705], ["O", 0.1329, 0.8917, 0.877], ["O", 0.4175, 0.291, 0.5173], ["Hf", 0.8996, 0.0448, 0.702], ["O", 0.5455, 0.088, 0.5475], ["O", 0.0066, 0.2352, 0.5037], ["O", 0.3445, 0.8129, 0.8861], ["O", 0.5088, 0.5086, 0.4742], ["O", 0.4956, 0.2172, 0.7866], ["O", 0.1842, 0.161, 0.8827], ["O", 0.7267, 0.1185, 0.6984], ["O", 0.3081, 0.7787, 0.5682], ["Nb", 0.9309, 0.9453, 0.8047], ["Nb", 0.6599, 0.9063, 0.8329], ["O", 0.0937, 0.9065, 0.5446], ["O", 0.8714, 0.4157, 0.753], ["Nb", 0.8434, 0.3567, 0.915], ["O", 0.7853, 0.1839, 0.582], ["O", 0.8185, 0.6412, 0.7179], ["Hf", 0.6332, 0.5792, 0.5138], ["Hf", 0.4958, 0.418, 0.7606], ["O", 0.76, 0.22, 0.9121], ["O", 0.2351, 0.9367, 0.9513], ["O", 0.1992, 0.8998, 0.6423], ["O", 0.0222, 0.5168, 0.8114], ["Nb", 0.5108, 0.8852, 0.6852], ["O", 0.6155, 0.8065, 0.719], ["O", 0.4473, 0.01, 0.4692], ["O", 0.655, 0.6551, 0.9075], ["O", 0.4498, 0.5783, 0.8812], ["O", 0.972, 0.3027, 0.9535], ["O", 0.4338, 0.0687, 0.9167], ["Nb", 0.9227, 0.7274, 0.669], ["Nb", 0.6558, 0.0822, 0.5907], ["Hf", 0.3111, 0.7469, 0.6272], ["Hf", 0.4006, 0.0435, 0.7758], ["Hf", 0.9512, 0.2372, 0.608], ["O", 0.4691, 0.7955, 0.9654], ["O", 0.0682, 0.7449, 0.7016], ["Hf", 0.1093, 0.0871, 0.5134], ["O", 0.0287, 0.008, 0.4671], ["O", 0.4986, 0.7549, 0.6318], ["O", 0.555, 0.4282, 0.8192], ["O", 0.9734, 0.8053, 0.621], ["O", 0.8587, 0.8745, 0.6931], ["Hf", 0.0962, 0.5034, 0.6027], ["O", 0.0993, 0.4888, 0.7288], ["O", 0.0559, 0.1236, 0.5742], ["O", 0.0427, 0.7341, 0.9599], ["O", 0.7085, 0.682, 0.4681], ["O", 0.5839, 0.2021, 0.6302], ["Hf", 0.0628, 0.9529, 0.6043], ["Nb", 0.3579, 0.4545, 0.5341], ["Nb", 0.179, 0.5046, 0.7794], ["O", 0.6199, 0.6296, 0.9935], ["O", 0.6022, 0.9156, 0.891], ["O", 0.7857, 0.2802, 0.4711], ["Nb", 0.7076, 0.6885, 0.7552], ["O", 0.7723, 0.8214, 0.7895], ["O", 0.5713, 0.5826, 0.7524], ["O", 0.5772, 0.3495, 0.7102], ["O", 0.5588, 0.2221, 0.9628], ["O", 0.77, 0.4588, 0.8704], ["O", 0.1197, 0.1324, 0.9831], ["Nb", 0.6721, 0.2578, 0.6752], ["O", 0.2819, 0.0674, 0.5422], ["O", 0.1155, 0.623, 0.4372], ["O", 0.2219, 0.5995, 0.6333], ["O", 0.2451, 0.1724, 0.4718], ["O", 0.3237, 0.4344, 0.756], ["O", 0.3865, 0.3938, 0.9809], ["O", 0.8698, 0.8794, 0.9868], ["O", 0.2764, 0.8934, 0.7649], ["Nb", 0.597, 0.1115, 0.9152], ["O", 0.8605, 0.0364, 0.7636], ["Nb", 0.6537, 0.7932, 0.6043], ["O", 0.761, 0.5806, 0.8045], ["Hf", 0.2786, 0.0156, 0.8909], ["O", 0.6395, 0.7184, 0.5543], ["O", 0.3237, 0.9907, 0.8311], ["Nb", 0.8976, 0.366, 0.5085], ["O", 0.5863, 0.7463, 0.8359], ["O", 0.1123, 0.3071, 0.7951], ["O", 0.0587, 0.3441, 0.6429], ["O", 0.9551, 0.0701, 0.6416], ["O", 0.9957, 0.2274, 0.7189], ["Hf", 0.5146, 0.7657, 0.9069], ["Hf", 0.1343, 0.3135, 0.8605], ["O", 0.3554, 0.802, 0.6893], ["Nb", 0.2847, 0.5334, 0.8865], ["O", 0.4943, 0.5229, 0.5561], ["Hf", 0.2169, 0.8194, 0.8224], ["O", 0.1731, 0.6563, 0.8728], ["O", 0.7553, 0.7102, 0.6369], ["O", 0.258, 0.4426, 0.8363], ["O", 0.6262, 0.1251, 0.4397], ["O", 0.8625, 0.8602, 0.4403], ["O", 0.7404, 0.9344, 0.5815], ["O", 0.9657, 0.5565, 0.654], ["Nb", 0.6094, 0.2516, 0.831], ["O", 0.4532, 0.0153, 0.7144], ["Nb", 0.8687, 0.4405, 0.8095], ["O", 0.7781, 0.4582, 0.9569], ["O", 0.0782, 0.0088, 0.7218]]}, "structure_after_r2scan": {"lattice_angstrom": [[10.99, 0.0, 0.0], [0.0, 10.99, 0.0], [0.0, 0.0, 32.325]], "sites_fractional": [["Si", 0.9685, 0.9657, 0.4245], ["Si", 0.2738, 0.2545, 0.4269], ["Si", 0.0212, 0.5223, 0.4233], ["Si", 0.2203, 0.7337, 0.4252], ["Si", 0.5249, 0.0323, 0.4231], ["Si", 0.7361, 0.2288, 0.4262], ["Si", 0.468, 0.4728, 0.4268], ["Si", 0.7687, 0.7574, 0.4267], ["Ge", 0.1208, 0.3616, 0.387], ["Si", 0.3812, 0.1288, 0.3807], ["Ge", 0.1171, 0.8712, 0.3818], ["Si", 0.3724, 0.6268, 0.3868], ["Ge", 0.622, 0.3728, 0.386], ["Si", 0.8742, 0.1204, 0.3846], ["Ge", 0.6206, 0.8673, 0.3871], ["Si", 0.8763, 0.6253, 0.3824], ["Si", 0.9963, 0.2448, 0.3411], ["Ge", 0.2497, 0.0002, 0.3403], ["Si", 0.9973, 0.7468, 0.3382], ["Ge", 0.2486, 0.4974, 0.342], ["Si", 0.5021, 0.2524, 0.3388], ["Ge", 0.7467, 0.9971, 0.3409], ["Si", 0.4959, 0.7467, 0.3418], ["Ge", 0.7485, 0.4992, 0.3408], ["Si", 0.1236, 0.1264, 0.2975], ["Si", 0.3764, 0.3736, 0.2975], ["Si", 0.1236, 0.6264, 0.2975], ["Si", 0.3764, 0.8736, 0.2975], ["Si", 0.6236, 0.1264, 0.2975], ["Si", 0.8764, 0.3736, 0.2975], ["Si", 0.6236, 0.6264, 0.2975], ["Si", 0.8764, 0.8736, 0.2975], ["Si", 0.9986, 0.0014, 0.2559], ["Si", 0.2514, 0.2486, 0.2559], ["Si", 0.9986, 0.5014, 0.2559], ["Si", 0.2514, 0.7486, 0.2559], ["Si", 0.4986, 0.0014, 0.2559], ["Si", 0.7514, 0.2486, 0.2559], ["Si", 0.4986, 0.5014, 0.2559], ["Si", 0.7514, 0.7486, 0.2559], ["Ge", 0.1236, 0.3736, 0.2134], ["Si", 0.3764, 0.1264, 0.2134], ["Ge", 0.1236, 0.8736, 0.2134], ["Si", 0.3764, 0.6264, 0.2134], ["Ge", 0.6236, 0.3736, 0.2134], ["Si", 0.8764, 0.1264, 0.2134], ["Ge", 0.6236, 0.8736, 0.2134], ["Si", 0.8764, 0.6264, 0.2134], ["Si", 0.9986, 0.2486, 0.17], ["Ge", 0.2514, 0.0014, 0.17], ["Si", 0.9986, 0.7486, 0.17], ["Ge", 0.2514, 0.5014, 0.17], ["Si", 0.4986, 0.2486, 0.17], ["Ge", 0.7514, 0.0014, 0.17], ["Si", 0.4986, 0.7486, 0.17], ["Ge", 0.7514, 0.5014, 0.17], ["Si", 0.1236, 0.1264, 0.1275], ["Si", 0.3764, 0.3736, 0.1275], ["Si", 0.1236, 0.6264, 0.1275], ["Si", 0.3764, 0.8736, 0.1275], ["Si", 0.6236, 0.1264, 0.1275], ["Si", 0.8764, 0.3736, 0.1275], ["Si", 0.6236, 0.6264, 0.1275], ["Si", 0.8764, 0.8736, 0.1275], ["Si", 0.9964, 0.005, 0.0859], ["Si", 0.2505, 0.2516, 0.0832], ["Si", 0.0023, 0.5007, 0.0835], ["Si", 0.2487, 0.7508, 0.086], ["Si", 0.4964, 0.0049, 0.0844], ["Si", 0.752, 0.2482, 0.0849], ["Si", 0.4997, 0.5, 0.0872], ["Si", 0.7532, 0.748, 0.0867], ["Ge", 0.128, 0.3802, 0.0368], ["Si", 0.3774, 0.1312, 0.0387], ["Ge", 0.1158, 0.8714, 0.0445], ["Si", 0.382, 0.6318, 0.0461], ["Ge", 0.6189, 0.37, 0.0443], ["Si", 0.883, 0.1349, 0.0404], ["Ge", 0.6264, 0.8749, 0.0457], ["Si", 0.8794, 0.6296, 0.0424], ["Si", 0.0285, 0.2309, 0.995], ["Ge", 0.2267, 0.0105, 0.0006], ["Si", 0.9739, 0.7752, 0.9996], ["Ge", 0.2848, 0.5036, 0.9962], ["Si", 0.4802, 0.2793, 0.9972], ["Ge", 0.7682, 0.9847, 0.0029], ["Si", 0.5277, 0.7274, 0.0056], ["Ge", 0.7339, 0.5138, 0.0039], ["O", 0.2482, 0.6519, 0.7901], ["O", 0.7659, 0.465, 0.525], ["O", 0.255, 0.4191, 0.5697], ["O", 0.8422, 0.9479, 0.8491], ["O", 0.7733, 0.2825, 0.8114], ["O", 0.2421, 0.8004, 0.4692], ["O", 0.9716, 0.3812, 0.5654], ["O", 0.5719, 0.9546, 0.7914], ["O", 0.2072, 0.3968, 0.9096], ["O", 0.2756, 0.6007, 0.9477], ["Hf", 0.9834, 0.4076, 0.6949], ["O", 0.8362, 0.324, 0.6578], ["O", 0.0729, 0.0635, 0.8054], ["O", 0.3601, 0.3729, 0.4381], ["Hf", 0.6436, 0.5653, 0.8553], ["O", 0.087, 0.6258, 0.557], ["Nb", 0.4189, 0.1236, 0.5113], ["O", 0.0615, 0.8171, 0.7989], ["Nb", 0.1193, 0.1598, 0.7593], ["O", 0.6097, 0.9562, 0.6363], ["O", 0.9672, 0.3301, 0.865], ["O", 0.6955, 0.0197, 0.9553], ["Hf", 0.2081, 0.8672, 0.7085], ["O", 0.2855, 0.5797, 0.5054], ["O", 0.2811, 0.143, 0.7491], ["Hf", 0.1947, 0.7395, 0.5261], ["O", 0.6474, 0.0844, 0.852], ["Hf", 0.1883, 0.7678, 0.9239], ["O", 0.5495, 0.2682, 0.8829], ["O", 0.9714, 0.4774, 0.4692], ["O", 0.1431, 0.8845, 0.8765], ["O", 0.4315, 0.2907, 0.5145], ["Hf", 0.9158, 0.0406, 0.6998], ["O", 0.5566, 0.0854, 0.5475], ["O", 0.0134, 0.2371, 0.5021], ["O", 0.3549, 0.8083, 0.8843], ["O", 0.515, 0.5088, 0.4734], ["O", 0.5028, 0.2091, 0.7872], ["O", 0.2012, 0.1586, 0.8795], ["O", 0.7434, 0.1135, 0.6966], ["O", 0.3211, 0.7791, 0.5655], ["Nb", 0.944, 0.9395, 0.8038], ["Nb", 0.6718, 0.8999, 0.8332], ["O", 0.1061, 0.9078, 0.5432], ["O", 0.8855, 0.4088, 0.7521], ["Nb", 0.8531, 0.3499, 0.9147], ["O", 0.7971, 0.184, 0.5807], ["O", 0.8383, 0.6375, 0.717], ["Hf", 0.6426, 0.5824, 0.5118], ["Hf", 0.5113, 0.4151, 0.7604], ["O", 0.7645, 0.2163, 0.911], ["O", 0.2425, 0.9308, 0.9507], ["O", 0.2185, 0.8992, 0.6401], ["O", 0.0364, 0.5008, 0.8115], ["Nb", 0.5286, 0.8792, 0.6842], ["O", 0.6335, 0.7995, 0.7179], ["O", 0.4537, 0.0117, 0.4677], ["O", 0.6685, 0.6531, 0.9062], ["O", 0.4623, 0.5723, 0.8819], ["O", 0.9786, 0.2924, 0.9527], ["O", 0.443, 0.0573, 0.9157], ["Nb", 0.9413, 0.725, 0.6669], ["Nb", 0.6694, 0.0811, 0.59], ["Hf", 0.3295, 0.7455, 0.6243], ["Hf", 0.4134, 0.0352, 0.7757], ["Hf", 0.9652, 0.239, 0.6061], ["O", 0.4721, 0.7883, 0.9642], ["O", 0.0875, 0.743, 0.6993], ["Hf", 0.1199, 0.0909, 0.511], ["O", 0.0351, 0.0107, 0.466], ["O", 0.5168, 0.7543, 0.6292], ["O", 0.5657, 0.4231, 0.8188], ["O", 0.9943, 0.8053, 0.6196], ["O", 0.8745, 0.8716, 0.6904], ["Hf", 0.1129, 0.5028, 0.6001], ["O", 0.1128, 0.485, 0.7284], ["O", 0.0709, 0.1269, 0.5726], ["O", 0.0479, 0.7288, 0.9591], ["O", 0.7145, 0.6847, 0.4662], ["O", 0.5989, 0.1993, 0.63], ["Hf", 0.0814, 0.9558, 0.6026], ["Nb", 0.3713, 0.4575, 0.5299], ["Nb", 0.1936, 0.4974, 0.779], ["O", 0.6194, 0.6214, 0.9903], ["O", 0.6139, 0.9058, 0.8902], ["O", 0.7927, 0.2847, 0.4688], ["Nb", 0.7261, 0.6823, 0.7544], ["O", 0.788, 0.8157, 0.7886], ["O", 0.5887, 0.5775, 0.751], ["O", 0.5935, 0.3401, 0.7113], ["O", 0.5601, 0.2168, 0.9618], ["O", 0.7839, 0.4542, 0.8696], ["O", 0.1237, 0.125, 0.9819], ["Nb", 0.6879, 0.2544, 0.6748], ["O", 0.2931, 0.0694, 0.5409], ["O", 0.1206, 0.6255, 0.4356], ["O", 0.2388, 0.5991, 0.6307], ["O", 0.2508, 0.1776, 0.4705], ["O", 0.3392, 0.4321, 0.755], ["O", 0.3908, 0.3871, 0.9797], ["O", 0.8759, 0.8751, 0.9843], ["O", 0.2925, 0.8835, 0.7637], ["Nb", 0.6038, 0.1068, 0.9161], ["O", 0.8779, 0.0289, 0.7615], ["Nb", 0.6734, 0.7927, 0.6028], ["O", 0.7751, 0.5731, 0.8034], ["Hf", 0.2862, 0.0091, 0.8905], ["O", 0.6542, 0.7203, 0.5529], ["O", 0.3329, 0.9848, 0.8302], ["Nb", 0.9045, 0.3675, 0.5064], ["O", 0.6008, 0.7387, 0.8339], ["O", 0.1347, 0.2994, 0.7931], ["O", 0.074, 0.3433, 0.641], ["O", 0.9705, 0.0697, 0.6397], ["O", 0.0135, 0.2242, 0.7166], ["Hf", 0.5225, 0.7579, 0.9067], ["Hf", 0.1441, 0.3099, 0.859], ["O", 0.3737, 0.7958, 0.6872], ["Nb", 0.2955, 0.5268, 0.888], ["O", 0.5025, 0.529, 0.5541], ["Hf", 0.2306, 0.8122, 0.8227], ["O", 0.1879, 0.6509, 0.8725], ["O", 0.7758, 0.7062, 0.6344], ["O", 0.2709, 0.4396, 0.8365], ["O", 0.6323, 0.127, 0.4387], ["O", 0.8659, 0.8652, 0.4394], ["O", 0.7581, 0.9352, 0.5805], ["O", 0.9831, 0.5549, 0.6526], ["Nb", 0.6155, 0.2448, 0.8316], ["O", 0.4699, 0.007, 0.714], ["Nb", 0.8788, 0.4298, 0.809], ["O", 0.7832, 0.4497, 0.9558], ["O", 0.0939, 0.0031, 0.7192]]}, "definitions": "The barrier for holes is the channel's valence edge less the insulator's, and that for electrons is the insulator's conduction edge less the channel's. By our own rule, the glass's valence edge passes over one filled level for every 20 anions, which in oxides usually puts it 0.2 to 0.7 eV under the highest, and with nitrogen can put it further. Its conduction edge passes over up to as many empty levels that are spread over fewer than ten atoms.", "run_times": ["r²SCAN and HSE06 on the channel's crystal in our DFT code (8 atoms): 120 s on 16 vCPUs (Intel Xeon).", "melt, quench and vibrations of the glass with PET-MAD, 6 runs (104 atoms): 812 to 905 s each on 4 vCPUs (Intel Xeon).", "r²SCAN relaxation of the glass in our DFT code, 6 runs (104 atoms): 256 to 833 s each on 16 vCPUs (AMD EPYC, Intel Xeon).", "levels of the glass in our DFT code, once with HSE06 and twice with dielectric-dependent PBE0, 6 runs (104 atoms): 394 to 778 s each on 16 vCPUs (AMD EPYC, Intel Xeon).", "melt and quench of the insulator on the channel with PET-MAD, 10 runs (221 atoms): 998 to 1,683 s each on 16 vCPUs (AMD EPYC).", "r²SCAN relaxation of the stack in our DFT code, 10 runs (221 atoms): 234 to 936 s each on 16 vCPUs (AMD EPYC, Intel Xeon)."]}